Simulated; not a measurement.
{"formula": "CaIn2P2", "space_group": "R-3m", "property": "electronic permittivity and Born charges", "method": {"name": "HSE06 perturbation theory, with the ions held, on the structure from r²SCAN+rVV10", "program": "dft", "known_error": "In our tests of HSE06 on 19 crystals without moments, the electronic permittivity was typically 2% from the measured one, and at worst 35% too low."}, "notes": ["The indices and the reflectance, at normal incidence, hold well below the gap and above the vibrations, and the polarisability is by Clausius and Mossotti's relation. A single permittivity is a mean over directions, and the single index and the reflectance follow from the mean electronic permittivity. The principal indices are listed lowest first, and the birefringence is their spread.", "Tensors have x along a and y in the plane of a and b, and a Born tensor is that of the atom at its site's listed position, with a row for each direction of the field.", "The structure's stability wasn't tested in HSE06."], "caution": "Some of these results are doubtful; see the notes after them.", "values": {"electronic_permittivity": 9.7, "refractive_index": 3.12, "principal_refractive_indices": [3.076, 3.076, 3.193], "birefringence": 0.117, "reflectance_below_the_gap": 0.264, "electronic_polarisability_Å3_per_formula_unit": 21.8, "electronic_permittivity_tensor": [[9.46, 0, 0], [0, 9.46, 0], [0, 0, 10.2]], "born_charges_e": [{"site": "Ca", "mean": 2.74, "tensor": [[2.32, 0, 0], [0, 2.32, 0], [0, 0, 3.58]]}, {"site": "In", "mean": 2.07, "tensor": [[2.36, 0, 0], [0, 2.36, 0], [0, 0, 1.49]]}, {"site": "P", "mean": -3.44, "tensor": [[-3.52, 0, 0], [0, -3.52, 0], [0, 0, -3.28]]}]}, "structure": {"cell": {"a": 4.037, "c": 26.088}, "sites": [["Ca", "3a", 0, 0, 0], ["In", "6c", 0, 0, 0.4468], ["P", "6c", 0, 0, 0.265]], "relaxed_in": "r²SCAN+rVV10", "starting_structure": "a calculated one from the Alexandria database"}, "ground_state": {"method": "r²SCAN+rVV10", "program": "dft", "energy_above_hull_meV_per_atom": 0, "magnetic_order": "none"}, "notes_on_the_results": {"notes": ["Those differ slightly, which adds to the error of any difference between the runs, and can by itself fail a check.", "The field's first k-mesh was too coarse, so HSE06's response is from a finer one.", "Where the gap without exact exchange is narrow or closed, as it is here, HSE06's electronic permittivity can be far off.", "The remaining notes are on the crystal's structure and ground state.", "At its size, the gap in r²SCAN+rVV10 is typically 20 to 40% too narrow, by our tests, and can be under half the real one."]}, "run_times": {"this_property": ["HSE06 single point (5 atoms, 100 k-points): 9 s on 16 vCPUs (Intel Xeon).", "HSE06 DFPT permittivity and Born charges with their ground state (5 atoms, 100 k-points): 7.8 min on 16 vCPUs (Intel Xeon).", "r²SCAN DFPT permittivity and Born charges with their ground state (5 atoms, 100 k-points): 86 s on 4 vCPUs (Intel Xeon).", "r²SCAN DFPT permittivity and Born charges with their ground state (5 atoms, 242 k-points, 512-point k-mesh for the density and further k-points of its own for the field's response): 27 s on 16 vCPUs (AMD EPYC).", "HSE06 DFPT permittivity and Born charges with their ground state (5 atoms, 392 k-points, further k-points of its own for the field's response): 4.7 min on 32 vCPUs (Intel Xeon).", "Together these used 4.9 vCPU-hours."]}}